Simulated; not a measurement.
{"formula": "NaLiPd2F6", "space_group": "R3", "property": "Bader charges", "method": {"name": "r²SCAN, with Bader's analysis of the density", "program": "our DFT code", "known_error": "In our tests on over 100 crystals, our DFT code's and VASP's mean charges of an element differed by 0.01 e in the median, and by about 0.3 e at most, in perchlorates, where our DFT code's match a calculation with all the electrons."}, "notes": ["A Bader charge is not an oxidation state: in a salt it's usually smaller, and in an alloy it also counts how the atoms share the space.", "Our own script averages the atoms' charges, and gives any maximum of the density on a bond between two like atoms of a non-metal or metalloid to those atoms.", "The remaining notes are on the crystal's structure and ground state.", "r²SCAN can choose the wrong magnetic order, or give one to a crystal that really has none."], "caution": "The crystal's structure or ground state is in some doubt; see the notes after the results.", "structure": {"cell": {"a": 5.434, "c": 14.89}, "sites": [["Na", "3a", 0, 0, 0], ["Li", "3a", 0, 0, 0.4985], ["Pd", "3a", 0, 0, 0.297], ["Pd", "3a", 0, 0, 0.8004], ["F", "9b", 0.0148, 0.3416, 0.5543], ["F", "9b", 0.0291, 0.6477, 0.0607]], "relaxed_in": "r²SCAN", "starting_structure": "a calculated one from the Alexandria database"}, "values": {"mean_charges_e": {"Na": 0.9, "Li": 0.93, "Pd": 1.29, "F": -0.74}, "mean_basin_volumes_Å3": {"Na": 7.9, "Li": 3.2, "Pd": 14.9, "F": 14.3}}, "ground_state": {"method": "r²SCAN", "program": "our DFT code", "energy_above_hull_meV_per_atom": 31, "magnetic_order": "ferrimagnetic"}, "notes_on_the_results": {"notes": ["The remaining notes are on the crystal's structure and ground state.", "Its opposed Pd moments are equal, as in an antiferromagnet, and it counts as ferrimagnetic only because no symmetry relates their sites.", "Without a U, the gap in r²SCAN of a compound with moments on an open d shell can be several times too narrow."]}, "run_times": {"this_property": ["Our DFT code, r²SCAN single point with Bader charges (10 atoms, 7×7×7 k-mesh, spin-polarised): 19 s on 16 vCPUs (Intel Xeon)."]}}